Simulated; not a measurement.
{"formula": "NiPd3", "space_group": "P6_3/mmc", "property": "plasma frequency and Fermi velocity", "method": {"name": "r²SCAN", "program": "The DFT code and BoltzTraP2 26.3.1", "known_error": "In our tests on 28 metals, its plasma frequencies missed the measured ones by 13% in the median and were mostly too high, most of all in the magnets Fe and FeSn, at 1.7 and 2.6 times the measured."}, "notes": ["BoltzTraP2 interpolated the bands from 4552 irreducible k-points. The sums over the Fermi surface are at 300 K, without spin–orbit coupling. The plasma frequency is Drude's, unscreened. All electrons are taken to have one mean free path λ, which isn't calculated. Correlations that make electrons heavier are left out.", "These are the figures of the magnetic order that is given, and can change much with that order.", "The remaining notes are on the crystal's structure and ground state.", "r²SCAN can give a metal moments that are too large, or that the real one lacks, and can choose the wrong order."], "caution": "The crystal's structure or ground state is in some doubt; see the notes after the results.", "values": {"plasma_frequency_eV": 4.51, "rms_fermi_velocity_1e5_m_per_s": 3.63, "resistivity_times_mean_free_path_1e-16_ohm_m2": 11.4, "lowest_plasma_frequency_eV": 3.43, "highest_plasma_frequency_eV": 4.96, "resistivity_times_mean_free_path_along_best_axis_1e-16_ohm_m2": 10.2, "resistivity_times_mean_free_path_along_worst_axis_1e-16_ohm_m2": 14.8, "spin_polarisation_of_current_percent": 27}, "structure": {"cell": {"a": 5.449, "c": 4.414}, "sites": [["Ni", "2c", "1/3", "2/3", 0.25], ["Pd", "6h", 0.8306, 0.6612, 0.25]], "relaxed_in": "r²SCAN", "starting_structure": "a calculated one from the Open Quantum Materials Database"}, "ground_state": {"method": "r²SCAN", "program": "dft", "energy_above_hull_meV_per_atom": 58, "magnetic_order": "ferromagnetic"}, "notes_on_the_results": {"notes": ["The plasma frequency is 4.96 eV in the ab plane and 3.43 along c, with a root mean square of 4.51.", "The resistivity times λ is 10.2 × 10⁻¹⁶ Ω m² in the ab plane and 14.8 along c, with a harmonic mean of 11.4.", "The mean plasma frequency is 3.58 eV for the majority spin and 2.73 eV for the minority spin, which add in squares. In these sums the two spins have 0.12 and 0.72 states per eV and atom, with root-mean-square velocities of 7.77 and 2.37 × 10⁵ m/s. With one relaxation time, the current's spin polarisation is 27%, in favour of the majority spin.", "The remaining notes are on the crystal's structure and ground state.", "The crystal lies 58 meV per atom above another structure of this formula, one built by analogy with a form of NiPdPt₂, in space group P4/mmm.", "A distortion to a lower symmetry shifts atoms by up to 0.05 Å, which is averaged out in the structure that is given."]}, "run_times": {"this_property": ["r²SCAN single point with band energies, 23 runs (8 atoms, 900 k-points, spin-polarised): from 15 s (bands at 403 k-points) to 65 s (bands at 413 k-points) on 16 vCPUs, summing to 13 min.", "BoltzTraP2, band interpolation and Boltzmann transport, 4 runs (8 atoms): from 23 s (19 bands, 92 irreducible k-points) to 55 s (21 bands, 1,612 irreducible k-points) on 4 vCPUs, summing to 2.5 min.", "BoltzTraP2, band interpolation and Boltzmann transport (8 atoms, 21 bands, 4,552 irreducible k-points): 3.1 min on 32 vCPUs (AMD EPYC).", "Together these used 5.4 vCPU-hours."]}}